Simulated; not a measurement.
{"film": "amorphous In–Ga oxide (In:Ga = 1:2)", "defect": "one added Cl", "method": "Plane-wave PAW DFT in our DFT code, at the one k-point (¼, ¼, ¼) and at the film's own fixed lattice. r²SCAN found the structures, with the middle of a smooth cutoff at 330 eV in the searches and then at 540 eV. HSE06, DD-PBE0 and HISS are single points at those structures, at 510 eV. DD-PBE0 has 1/ε∞ = 0.284 of exact exchange, by the film's calculated ε∞, and HISS is a double range-separated hybrid. An even number of electrons was relaxed without spin, and then tested for a lower magnetic state in r²SCAN, but not in the hybrids. \"HSE06, relaxed\" is no single point, but has each structure converged again in HSE06. At each charge DFT relaxed starting structures about the site. Where a first round of those gave a form of the wanted sort, with an even number of electrons, a learned potential proposed more. The lowest form of that sort was taken, which needn't be the lowest in the cell. Where hops were searched, it then settled, step by step, into any lower minimum that it reaches with its charge kept, either over less than 0.2 eV or, if that minimum is no hop away, by a way no higher than its lowest hop. The film wasn't annealed about it. Only the ion Cl⁻ was searched, between the film's atoms or in the place of an O that it pushes out. The first starts lay within about 3.5 Å of the chosen O, and were followed wherever they relaxed to. A formation energy has the Fermi level at the same method's conduction edge, counts Cl from ½Cl₂ at rest, and has Kumagai and Oba's correction for a charge's images. A site that has no such form, as one that traps nothing, has no value. Two sites that lead to one form count once. Each quantity is over the sites that have it in all the methods shown, if there are at least four, and a method that lacks over a fifth of its sites isn't shown. Any groups are by the metals about the defect's anion, or for a level or a filling about the O that was taken out.", "film's_making": "The film is modelled by 8 cubic, periodic and stoichiometric cells of 180 atoms, with no surface and no hydrogen of their own. A learned potential cooled each from a melt, at 10 K/ps from 1,900 to 700 K, at no pressure. r²SCAN relaxed the cells to zero pressure, though a cube keeps a shear stress of about 1 GPa, and aged them: it put a vacancy (neutral, and +2) or a proton at each O, or a hydride beside each metal atom, relaxed, undid that and relaxed again, and kept any form that was over 0.04 eV lower with no O–O or metal–metal bond. A wider search can still find lower ones. A sputtered or ALD film isn't made so, and its structure may differ.", "known_errors": {"levels": "At 30 sites of ten such defects in three compositions, r²SCAN's search was repeated with up to twice the starts and other random shakes. Of their 55 forms, 51 kept their energy within 0.05 eV. The other four differed by 0.3 to 0.5 eV (20 to 35% of r²SCAN's mean gap), two each way, so a search can miss a lower form. In cells four times as large, relaxed again in r²SCAN at the lower cutoff and with no new search, 55 formation energies moved by 0.13 eV, and 39 levels by 0.12 (root mean squares; both about 9% of that gap). Those of charged added O, of two holes and of two trapped electrons moved by up to 0.5. At the same structures, 16 r²SCAN levels differed in VASP by 0.04 eV, and 47 formation energies by 0.08 (root mean squares; 3 and 6% of that gap)."}, "lab_check": {"levels": "No energy or level of this defect in an amorphous film was compared with a measurement, so those and their trends with composition are unchecked. In crystals, the enthalpies of making ZnCl₂, GaCl₃ and InCl₃ from their metals' oxides and Cl₂, with O₂ given off, were compared with measured ones, at 298 K and with r²SCAN's harmonic modes. HSE06's were 0.06 eV off for each Cl (a root mean square; 25% of these small enthalpies), within our bar of 0.2 eV, r²SCAN's 28%, DD-PBE0's 24% and HISS's 9%. HSE06's changes between metals were off by 12% of the measured changes, within our bar of 50%. None has dispersion, which would lower these open crystals, so errors may cancel there. HSE06's gap of amorphous InGaZnO₄ is 21% under measured ones, and DD-PBE0's and HISS's are 8 to 9% over."}, "density_g/cm³": 5.82, "sites": "8 in 8 cells, each an O that was chosen at random, apart from its cell's others", "of_which_had_their_hops_searched,_and_so_could_settle_lower": 8, "mean_gap_eV": {"r²SCAN": 1.85, "HSE06": 2.92, "DD-PBE0": 3.95, "HISS": 3.9, "HSE06, relaxed": 2.97}, "the formation energy at charge −1, in eV": {"sites": 8, "mean": {"r²SCAN": -0.7, "HSE06": -0.56, "DD-PBE0": -1.05, "HISS": -1.09, "HSE06, relaxed": -0.6}, "standard_deviation": {"r²SCAN": 0.16, "HSE06": 0.13, "DD-PBE0": 0.13, "HISS": 0.15, "HSE06, relaxed": 0.13}, "least": {"r²SCAN": -0.91, "HSE06": -0.73, "DD-PBE0": -1.21, "HISS": -1.29, "HSE06, relaxed": -0.76}, "most": {"r²SCAN": -0.46, "HSE06": -0.35, "DD-PBE0": -0.87, "HISS": -0.93, "HSE06, relaxed": -0.38}}}